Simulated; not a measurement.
{"formula": "W5B21", "space_group": "P6_3/m", "property": "the elastic constants, and the bulk, shear and Young's moduli", "method": {"name": "small strains, starting from the crystal as relaxed in PBEsol", "program": "our DFT code", "run_in": "PBEsol", "as_run": ["Our DFT code strained the relaxed crystal, in PBEsol."], "by_quantity": ["elastic constant C₁₁, elastic constant C₁₂, elastic constant C₁₃, elastic constant C₃₃, elastic constant C₄₄, elastic constant C₆₆: PBEsol; in the model cell's axes, which needn't be the real crystal's"], "in_general": "The cell is strained slightly along each independent direction, its atoms are relaxed, and the elastic constants are read from the stresses, in the ground state's own method and magnetic order. The moduli are Hill's means for a dense polycrystal at 0 K. They say how a perfect crystal gives at first, and nothing of when it yields or breaks. Our DFT code, VASP or ABINIT gives the forces and stresses, and our own scripts fit the constants to them. Outside our DFT code they also relax the atoms, and they correct VASP's stress for its cutoff.", "caveats": ["The compound usually called WB₄ is really about WB₄.₂, with triangles of B in place of a third of the W on one site, at random. This is an ordered model of it. Stoichiometric WB₄, made under high pressure, is calculated apart."]}, "notes": ["Our DFT code strained the relaxed crystal, in PBEsol."], "values": {"bulk_modulus_in_GPa": 295, "shear_modulus_in_GPa": 250, "Young's_modulus_in_GPa": 585}, "structure": {"cell": {"a": 8.959, "c": 6.31}, "sites": [["W", "2a", 0, 0, 0.25], ["W", "2c", "1/3", "2/3", 0.25], ["W", "6h", -0.0021, 0.3348, 0.25], ["B", "6h", 0.5477, 0.3359, 0.25], ["B", "12i", 0.1106, 0.2226, 0.0019], ["B", "12i", 0.1109, 0.554, -0.0044], ["B", "12i", 0.2197, 0.4439, -0.0032]], "relaxed_in": "PBEsol", "starting_structure": "a guess, made by ordering the partly filled sites of the structure that Lech et al. measured in 2015"}, "notes_on_the_results": {"notes": ["Elastic constants in GPa (atoms relaxed under strains of about 2%, x along a and y in the plane of a and b): C₁₁ = 628, C₁₂ = 116, C₁₃ = 153, C₃₃ = 552, C₄₄ = 269.", "A polycrystal, by Hill's mean: bulk modulus 295 GPa, shear modulus 250 GPa, Young's modulus 585 GPa, Poisson's ratio 0.17."]}, "run_times": {"this_calculation": ["Our DFT code, PBEsol relaxation in a fixed cell for the elastic constants, 4 runs (52 atoms, 704 k-points): from 2.5 min to 7.8 min (both of those: 5 steps) on 16 vCPUs, summing to 20 min."]}}